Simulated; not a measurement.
{"formula": "CoNiSi", "space_group": "Pnma", "property": "magnetic ground state among collinear orders", "method": {"name": "r²SCAN", "program": "dft", "known_error": "On metals of V to Ni other than oxides and halides in our tests, it told rightly whether a magnet has a net moment or is an antiferromagnet in 82 of 96, made strong magnets' net moments 14% too large on average, and gave moments to 13 of 22 that have no magnetic order."}, "notes": ["The moments are spins alone, and a site's is that within a sphere whose radius is about 0.4 of its atom's shortest bond.", "r²SCAN puts the magnetic metals Cr, Fe and Co too low in energy beside many of their compounds, so one that has been made can seem unstable, most of all where that element is among its competing phases.", "r²SCAN can give a metal moments that are too large, or that the real one lacks, and can choose the wrong order."], "caution": "Some of these results are doubtful; see the notes after them.", "values": {"magnetic_order": "antiferromagnetic", "kind_of_order_is_decided_in_this_method": false, "net_moment_μB_per_formula_unit": 0.0, "site_moments_μB": {"Co": [1.2, -1.2]}, "list_of_orders": [{"order": "parallel spins", "energy_meV_per_magnetic_atom": 0}, {"order": "spins opposed in none of the Co–Co pairs at 2.49 Å, half at 3.57 Å, all at 3.71 Å and none at 6.99 Å", "energy_meV_per_magnetic_atom": 0.2}, {"order": "the ground state's order (spins opposed in none of the Co–Co pairs at 2.49 Å, half at 3.57 Å, all at 3.71 Å and all at 6.99 Å)", "energy_meV_per_magnetic_atom": 1.3}, {"order": "spins opposed in none of the Co–Co pairs at 2.49 Å, half at 3.57 Å, none at 3.71 Å and all at 6.99 Å", "energy_meV_per_magnetic_atom": 2.1}, {"order": "spins opposed in all of the Co–Co pairs at 2.49 Å, half at 3.57 Å, all at 3.71 Å and none at 6.99 Å (0.9 μB on Co)", "energy_meV_per_magnetic_atom": 91}]}, "structure": {"cell": {"a": 4.907, "b": 3.7, "c": 7.031}, "sites": [["Co", "4c", 0.0405, 0.25, 0.2119], ["Ni", "4c", 0.1728, 0.25, 0.5611], ["Si", "4c", 0.2077, 0.25, 0.8875]], "relaxed_in": "r²SCAN", "starting_structure": "a calculated one from the Materials Project"}, "ground_state": {"method": "r²SCAN", "program": "dft", "energy_above_hull_meV_per_atom": 6}, "notes_on_the_results": {"notes": ["By their coarse meshes of k-points, the list's energies can be several meV off.", "The magnetic order is undecided, since the lowest states are too close to rank with confidence. One of them has a net moment of 1.2 μB per formula unit, and the values are for another. Spins are parallel out to 2.51 Å, and opposed in half of the Co–Co pairs at 3.53 Å and in all at 3.70 Å. The spins form alternating (011) layers, 3.3 Å apart.", "This is the lowest state found from 17 collinear starts. The list's distances and energies, per Co, are from rougher runs with fewer k-points, on the structure relaxed from parallel spins. With the two compared states relaxed and with the full k-points, this state lies 2.4 meV per Co below parallel spins. The list leaves out further states, from +28 up."]}}